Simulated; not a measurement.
{"title": "Diffusion of Sb through ordered Ti₂CN, by Ti vacancies", "series": ["Guests in ordered Ti₂CN, on the Ti site", "Sb in conducting nitrides, on a metal's site"], "method": "Plane-wave PAW DFT in our DFT code, in a neutral periodic cell of the ideal crystal, of fixed size, at 0 K, with no zero-point energy or spin–orbit coupling. The learned potential PET-OMat-S 1.0 proposed starting structures, and gives none of the values. r²SCAN relaxed them with quicker settings: a 2×2×2 k-mesh, a smearing of 0.2 eV, coarser grids, larger cores for a host's late metals, and plane waves that fade out around 390 eV. r²SCAN's energies are single points at those structures, on a 6×6×6 mesh (interpolated from a coarser one) with that cutoff at 510 eV and a search for lower electronic and magnetic states, and are extrapolated from a smearing of 0.1 eV to none. PBEsol, RPBE and optB86b-vdW gave single points on the coarse mesh, with spin only where r²SCAN has moments and with those structures stretched to each one's own lattice, and take r²SCAN's correction for the mesh.", "search": "The potential found 27 forms and tried 108 paths between them. r²SCAN then made 16 relaxations, screened the saddles that could matter by single points, and made 25 climbing-image elastic bands, from bent starts. No saddle's vibrations were calculated. The search allows one vacancy, within 5.4 Å of the guest, and at most one host atom on a wrong site, so it leaves out clusters of vacancies. This is diffusion through the perfect lattice, while in a real film grain boundaries are often much faster.", "definitions": "The migration barrier is the highest saddle of the lowest path found on which the guest can travel without end, over the defect's lowest form. The pair has to travel as a whole, so the vacancy must also get round the guest, or leave it and come back. A binding energy is positive where the two attract. The activation energies are the highest saddle over the lone guest on its site, with and without the cost of making the vacancy, and hold at low temperature while few guests are paired. But where a vacancy costs less than the binding energy, most guests on these sites are paired in equilibrium, so the one with equilibrium vacancies counts from the pair, and equals the migration barrier. Clusters aren't allowed for. A guest that prefers another sort of site has to pay that difference too. A removed host atom joins its own pure element (hexagonal close-packed Ti; diamond; N₂ gas), so energies for different sites aren't for one equilibrium. A relaxation volume is by how much the defect would swell the crystal at a fixed shape (which the bulk modulus also assumes), and directions are on the conventional cell's three axes.", "known_errors": "Against measurements, the main method's activation energies with equilibrium vacancies, taken at a pure element's chemical potential or midway between the two and not at these records' narrower limits, were 51% off on average (2.25 eV, and at worst 101% too high, for Mo in MoSi₂) for 10 cases in TiC, ZrC, NbC, NiAl, MoSi₂, TiSi₂, CoSi₂ and TiN, and 9 were too high. That misses our mark for the values. The other functionals erred alike. The cell's size and the search's limits explain a part. The rest, which wasn't tested, is probably that real samples are off stoichiometry, and diffuse by clusters of defects or along boundaries. So diffusion in a real film may be many decades faster. The barrier wasn't checked apart from the other terms. In tests, a final mesh 1.6 times as dense moved 9 barriers by 0.01 eV on average (0.4% of their size, and 0.03 eV at most), and 21 vacancies' formation energies by 0.03 eV on average (1.4% of their size, and 0.13 eV at most). Cells of twice the size moved 14 barriers by 0.09 eV on average (3.0% of their size, and 0.39 eV at most), and 12 vacancies' formation energies by 0.07 eV on average (2.3% of their size, and 0.29 eV at most). VASP in our DFT code's place moved 7 barriers by 0.01 eV on average (0.3% of their size, and 0.02 eV at most), and 4 vacancies' formation energies by 0.01 eV on average (0.3% of their size, and 0.02 eV at most). The search can miss a lower path or form. Of 53 routes that a test searched again, twice as hard and with other potentials, 4 ended with a saddle or a resting form over 0.1 eV lower, and 2 with one that much higher, by up to 23% of the barrier. Binding energies are less sure in proportion. The denser mesh moved 7 of them by 0.03 eV on average (9% of their size, and 0.06 eV at most), and the larger cells moved 10 by 0.04 eV (10%, and 0.14 eV at most).", "host": {"name": "ordered Ti₂CN", "structure": "rock salt with C and N in the γ-LiFeO₂ order, as a model of the random alloy", "space_group": "I4_1/amd (141)", "r²SCAN lattice constants, Å": [4.272, 4.272, 8.582], "r²SCAN bulk modulus, GPa": 280, "supercell": "128 sites, at least 12.08 Å from their images", "formation energy, eV per atom": {"r²SCAN": -1.54, "PBEsol": -1.47, "RPBE": -1.24, "optB86b-vdW": -1.49}, "r²SCAN mean Bader charges, e": {"Ti": 1.83, "C": -1.9, "N": -1.76}}, "values": {"migration barrier, eV": {"r²SCAN": 4.46, "PBEsol": 4.53, "RPBE": 4.13, "optB86b-vdW": 4.41}, "vacancy's formation energy, eV": {"against pure Ti": {"r²SCAN": 5.65, "PBEsol": 6.03, "RPBE": 5.2, "optB86b-vdW": 5.8}}, "activation energy with equilibrium vacancies, eV": {"against pure Ti": {"r²SCAN": 9.64, "PBEsol": 10.11, "RPBE": 8.91, "optB86b-vdW": 9.78}}, "binding energy of the lowest pair, eV": {"r²SCAN": 0.46, "PBEsol": 0.44, "RPBE": 0.42, "optB86b-vdW": 0.43}, "activation energy at a fixed concentration of vacancies, eV": {"r²SCAN": 3.99, "PBEsol": 4.09, "RPBE": 3.7, "optB86b-vdW": 3.98}, "r²SCAN binding energy of a pair 5.22 Å apart, partly with the quicker settings, eV": 0.11, "the path's highest hop that moves the guest": {"in which": "the guest moves 2.72 Å", "its top over the lowest pair, eV": {"r²SCAN": 2.76, "PBEsol": 2.73, "RPBE": 2.5, "optB86b-vdW": 2.61}}, "directions": "That barrier is for travel in all three dimensions.", "agreement": "r²SCAN, PBEsol, RPBE and optB86b-vdW put the migration barrier from 4.13 to 4.53 eV, a spread of 9% of r²SCAN's value."}, "rates": {"about": "Each is log₁₀ of a rate in s⁻¹, as ν exp(−E/kT) with that functional's energy. ν is 7.3 THz, the frequency in a sine-shaped well of the limiting hop's r²SCAN height, length and mass. That leaves out the entropy and the number of equivalent hops, which can add two or more decades, and an error of 0.1 eV is 0.75 decades at 400 °C.", "one pair's passages over the highest saddle": {"100 °C": {"r²SCAN": -47.3, "PBEsol": -48.3, "RPBE": -42.9, "optB86b-vdW": -46.7}, "400 °C": {"r²SCAN": -20.5, "PBEsol": -21.0, "RPBE": -18.0, "optB86b-vdW": -20.2}, "800 °C": {"r²SCAN": -8.1, "PBEsol": -8.4, "RPBE": -6.5, "optB86b-vdW": -7.9}}}, "the lowest form, in r²SCAN": {"form": "The guest is on a site of Ti, 0.14 Å from its centre. Empty site: Ti (2.9 Å from the guest).", "guest's nearest atoms' distances, Å": {"C": [2.1, 2.1, 2.19], "N": [2.17, 2.17, 2.29]}, "guest's Bader charge, e": 2.13, "guest's Bader volume, Å³": 11.0, "guest's moment, μB": 0.0, "relaxation volume, Å³": 4.6, "atoms around the guest (x y z from it, Å)": "C 0.00 -0.15 2.09; C 0.00 2.09 -0.24; N 2.17 -0.08 -0.13; N -2.17 -0.08 -0.13; C 0.00 -2.19 -0.14; N 0.00 -0.08 -2.28; Ti 2.15 -0.03 2.07; Ti -2.15 -0.03 2.07; Ti 2.15 2.10 -0.12; Ti -2.15 2.10 -0.12; Ti 0.00 -2.27 2.04; Ti 0.00 2.11 -2.32; Ti 2.17 -2.26 -0.16; Ti -2.17 -2.26 -0.16; Ti 2.16 -0.08 -2.33; Ti -2.16 -0.08 -2.33; Ti 0.00 -2.25 -2.29"}, "the highest saddle, in r²SCAN": {"on a hop in which": "an atom of Ti moves 2.87 Å", "that atom's nearest atoms' distances, Å": {"N": [1.86, 2.29], "C": [1.88, 2.19]}, "guest's nearest atoms' distances, Å": {"N": [2.09, 2.25, 2.3], "C": [2.14, 2.16, 2.16]}, "guest's Bader charge, e": 2.1, "guest's Bader volume, Å³": 11.2, "guest's moment, μB": 0.0, "relaxation volume, Å³": 10.8, "atoms around the guest (x y z from it, Å)": "N -2.07 0.00 -0.29; C 0.02 -0.07 2.14; C 0.10 2.15 -0.14; C 0.14 -2.15 -0.19; N 2.25 0.01 -0.14; N 0.12 0.01 -2.30; Ti 0.04 2.20 2.02; Ti 0.26 -2.28 1.93; Ti -2.06 2.19 -0.16; Ti -2.07 -2.20 -0.23; Ti 2.27 0.03 2.06; Ti -2.05 0.01 -2.36; Ti 2.27 2.18 -0.17; Ti 2.31 -2.17 -0.21; Ti 0.12 -2.16 -2.33; Ti 0.11 2.19 -2.32; Ti 2.27 0.01 -2.33"}, "path": {"about": "Energies here are r²SCAN's with the quicker settings, over form A, which is the lowest with the final ones. These hops can be repeated without end, and each round advances the guest by 2.14 Å along [0 1 0] on average.", "forms": {"A": {"energy, eV": 0.0, "form": "The guest is on a site of Ti, 0.14 Å from its centre. Empty site: Ti (2.9 Å from the guest)."}, "B": {"energy, eV": 0.33, "form": "The guest is on a site of Ti, 0.02 Å from its centre. Empty site: Ti (5.2 Å from the guest)."}, "C": {"energy, eV": 0.06, "form": "The guest is on a site of Ti, 0.16 Å from its centre. Empty site: Ti (2.9 Å from the guest)."}}, "hops": [{"from": "A", "to": "B", "in which": "an atom of Ti moves 2.87 Å", "top, eV": 3.7}, {"from": "B", "to": "C", "in which": "an atom of Ti moves 2.87 Å", "top, eV": 4.38}, {"from": "C", "to": "B", "in which": "an atom of Ti moves 2.87 Å", "top, eV": 4.38}, {"from": "B", "to": "A", "in which": "an atom of Ti moves 2.87 Å", "top, eV": 3.7}, {"from": "A", "to": "A", "in which": "the guest moves 2.72 Å", "top, eV": 2.79}]}, "run_times": ["r²SCAN relaxation of the perfect supercell, in our DFT code (128 atoms): 63 s on 16 vCPUs (AMD EPYC).", "r²SCAN single points at the full cutoff, on the fine mesh with a search for lower electronic states, and on the coarse mesh, in our DFT code, 2 runs (127 to 128 atoms): 909 to 1,407 s each on 16 vCPUs (AMD EPYC).", "single points in PBEsol, RPBE, optB86b-vdW, in our DFT code, 2 runs (127 to 128 atoms): 143 to 156 s each on 8 vCPUs (AMD EPYC).", "relaxations of a reference crystal or molecule in each functional, in our DFT code, 10 runs (2 to 8 atoms): 5 to 119 s each on 8 vCPUs (AMD EPYC).", "a search for forms and paths with the learned potential PET-OMat-S 1.0, which only proposes structures (127 atoms): 663 s on 8 vCPUs (Intel Xeon).", "a stretch of the search for the lowest path, which is many r²SCAN relaxations and elastic bands, in our DFT code (127 atoms): 395 s on one H100.", "r²SCAN single points at the full cutoff, on the fine mesh with a search for lower electronic states, and on the coarse mesh, in our DFT code, 8 runs (127 to 128 atoms): 37 to 57 s each on one H100.", "single points in PBEsol, RPBE, optB86b-vdW, in our DFT code, 2 runs (127 to 128 atoms): 11 to 59 s each on one H100.", "a search for single sites' forms with the learned potential PET-OMat-S 1.0, which only proposes structures, 2 runs (127 to 128 atoms): 65 to 212 s each on 4 vCPUs (Intel Xeon).", "r²SCAN relaxations of one site, in our DFT code, 2 runs (127 to 128 atoms): 105 to 420 s each on 8 vCPUs (AMD EPYC, AMD EPYC 9755)."]}